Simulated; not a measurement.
{"formula": "RbBa2Cr2F11", "space_group": "I4/mmm", "property": "magnetic ground state among collinear orders", "method": {"name": "r²SCAN+U (U = 1 eV on Cr)", "program": "dft", "known_error": "On oxides and halides with a U in our tests, it told rightly whether a magnet has a net moment or is an antiferromagnet in 158 of 184, missed measured ordered moments by 0.3 μB on average, and gave an order to 10 of 11 that really have none. Its competing phases and elements may have used any of our builds. Put on one zero, their energies agreed within 0.13 meV per atom in nine of ten, but about one magnetic run in fifty ended in another state."}, "notes": ["The moments are spins alone, and a site's is that within a sphere whose radius is about 0.4 of its atom's shortest bond.", "In our tests on five chlorides and bromides, the gap in r²SCAN with a U was up to 1.5 eV too narrow. We have tested no fluoride, whose gap may be several eV too narrow."], "caution": "Some of these results are doubtful; see the notes after them.", "values": {"magnetic_order": "antiferromagnetic", "kind_of_order_is_decided_in_this_method": true, "net_moment_μB_per_formula_unit": 0.0, "site_moments_μB": {"Cr": [2.38, -2.38]}, "list_of_orders": [{"order": "the ground state's order (spins opposed in all of the Cr–Cr pairs at 3.81 Å, all at 5.68 Å and none at 5.93 Å)", "energy_meV_per_magnetic_atom": -11.7}, {"order": "spins opposed in all of the Cr–Cr pairs at 3.81 Å, half at 5.68 Å and all at 5.93 Å", "energy_meV_per_magnetic_atom": -11.7}, {"order": "spins opposed in all of the Cr–Cr pairs at 3.81 Å, half at 5.68 Å and half at 5.93 Å", "energy_meV_per_magnetic_atom": -11.6}, {"order": "spins opposed in all of the Cr–Cr pairs at 3.81 Å, none at 5.68 Å and none at 5.93 Å", "energy_meV_per_magnetic_atom": -11.5}, {"order": "parallel spins", "energy_meV_per_magnetic_atom": 0}]}, "structure": {"cell": {"a": 5.927, "c": 15.257}, "sites": [["Rb", "2a", 0, 0, 0], ["Ba", "4d", 0, 0.5, 0.25], ["Cr", "4e", 0, 0, 0.3756], ["F", "2b", 0, 0, 0.5], ["F", "4e", 0, 0, 0.2509], ["F", "16m", 0.2276, 0.2276, 0.368]], "relaxed_in": "r²SCAN+U (U = 1 eV on Cr)", "starting_structure": "a calculated one, made by putting other elements into a structure from the Materials Project or the Crystallography Open Database and relaxing it with the learned potential PET-OMat"}, "ground_state": {"method": "r²SCAN+U", "program": "dft", "energy_above_hull_meV_per_atom": 1}, "notes_on_the_results": {"notes": ["By their coarse meshes of k-points, the list's energies can be several meV off.", "Spins are opposed in all of the Cr–Cr pairs at 3.79 Å. The spins form alternating (001) layers, 3.8 Å apart. The pairs that F bridges at over 140° are Cr–F–Cr at 3.79 Å (180°), all opposed.", "This is the lowest state found from nine collinear starts. The list's distances and energies, per Cr, are from rougher runs with fewer k-points, on the structure relaxed from parallel spins. With the two compared states relaxed and with the full k-points, this state lies 11.9 meV per Cr below parallel spins. The list leaves out further states, from −0.2 up."]}}